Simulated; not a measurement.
{"formula": "MnCo2Ru", "space_group": "P4/mmm", "property": "orbital make-up of the electronic states", "method": {"name": "r²SCAN, with Löwdin's projections of the states", "program": "our DFT code", "known_error": "In our tests on 61 crystals, our DFT code and VASP agreed within 0.05 eV on a centre and 1 point on a share nine times in ten, but another choice of orbitals often changes a share by 10 to 60% of itself, and typically moves a centre by 0.1 eV, or by 0.3 for an early metal's d and 0.7 for a metal's p."}, "notes": ["Our DFT code projects the states on free atoms' orbitals, made orthogonal by Löwdin's method, and our own script averages over energy, so counts and shares are approximate.", "A shell's centre is the mean energy of the middle 80% of its filled states, over all its element's atoms, and its marks are the means around their 10% and 90% points. Its count includes its share of the bonds, so a formally empty shell has one too.", "Energies are from the Fermi level, and states are counted down to −12 eV. A shell may have gaps between its marks, so its centre is a mean and needn't be a level. Weight in a distant band can pull a mark far out, and the centre too.", "Densities of states are of both spins, and are converged to about 5%, except beside narrow peaks and in dips. Those at the Fermi level are averaged over about 0.1 eV, so beside a steep edge they take in its tail.", "The rest of the states lies in shells that aren't named, such as most elements' outer s, or in no orbital, as between the atoms. Most metals' empty p shells aren't projected on, so their neighbours' counts and shares take in part of that weight.", "The remaining notes are on the crystal's structure and ground state.", "r²SCAN puts the magnetic metals Cr, Fe and Co too low in energy beside many of their compounds, so one that has been made can seem unstable, most of all where that element is among its competing phases.", "r²SCAN can give a metal moments that are too large, or that the real one lacks, and can choose the wrong order."], "caution": "The crystal's structure or ground state is in some doubt; see the notes after the results.", "structure": {"cell": {"a": 3.615, "c": 3.77}, "sites": [["Mn", "1a", 0, 0, 0], ["Co", "2e", 0, 0.5, 0.5], ["Ru", "1c", 0.5, 0.5, 0]], "relaxed_in": "r²SCAN", "starting_structure": "a calculated one from the Alexandria database"}, "values": {"filled_shells": {"Mn 3d": {"electrons_per_atom": 5.5, "centre_eV": -3.56, "lower_mark_eV": -5.2, "upper_mark_eV": -1.4}, "Co 3d": {"electrons_per_atom": 7.7, "centre_eV": -2.99, "lower_mark_eV": -4.9, "upper_mark_eV": -1.1}, "Ru 4d": {"electrons_per_atom": 7.5, "centre_eV": -3.16, "lower_mark_eV": -5.4, "upper_mark_eV": -1.0}}, "states_at_the_fermi_level_per_eV_per_atom": 0.63, "mean_states_per_eV_per_atom_in_ranges_from_the_fermi_level": {"−1.5 to 0 eV": 0.84, "−0.3 to 0 eV": 0.45, "0 to 0.3 eV": 0.79, "0 to 1.5 eV": 1.3}, "shares_at_the_fermi_level_percent": {"Co 3d": 50, "Ru 4d": 34, "Mn 3d": 7, "the rest": 9}, "states_at_the_fermi_level_per_eV_per_atom_of_its_element": {"Mn 3d": 0.18, "Co 3d": 0.63, "Ru 4d": 0.85}}, "ground_state": {"method": "r²SCAN", "program": "our DFT code", "energy_above_hull_meV_per_atom": 145, "magnetic_order": "ferrimagnetic"}, "notes_on_the_results": {"notes": ["Within 1.5 eV of the Fermi level the density of states, per eV and atom and averaged over about 0.1 eV, is highest (2.10) at +0.85 eV. It stays above half of that from +0.43 to +1.43 eV. Within 1.5 eV of the Fermi level it is lowest (0.40) at −0.25 eV.", "The remaining notes are on the crystal's structure and ground state.", "The ground state leaves out spin–orbit coupling, which is strong on Ru, and can change or remove the moments, and with them the order and any gap."]}, "run_times": {"this_property": ["Our DFT code, r²SCAN single point with density of states (4 atoms, 10×10×10 k-mesh, 5,508-point k-mesh for the density of states, spin-polarised): 2.0 min on 4 vCPUs (Intel Xeon)."]}}